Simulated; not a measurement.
{"formula": "Ti2FePd", "space_group": "P4/mmm", "property": "altermagnetism and spin splitting", "method": {"name": "r²SCAN", "program": "dft", "known_error": "Its classing of a given order agreed with a second analysis for all 137 antiferromagnets in our tests, so it is as sure as the calculated order and structure."}, "notes": ["The remaining notes are on the crystal's structure and ground state.", "r²SCAN can give a metal moments that are too large, or that the real one lacks, and can choose the wrong order."], "caution": "The crystal's structure or ground state is in some doubt; see the notes after the results.", "structure": {"cell": {"a": 3.027, "c": 6.366}, "sites": [["Ti", "2g", 0, 0, 0.2278], ["Fe", "1c", 0.5, 0.5, 0], ["Pd", "1d", 0.5, 0.5, 0.5]], "relaxed_in": "r²SCAN", "starting_structure": "a calculated one from the Alexandria database"}, "values": {"is_altermagnet": false, "largest_spin_moment_within_a_sphere_μB": 1.94}, "ground_state": {"method": "r²SCAN", "program": "dft", "energy_above_hull_meV_per_atom": 0, "magnetic_order": "antiferromagnetic"}, "notes_on_the_results": {"notes": ["In the calculated order, spins are parallel out to 6.05 Å, and opposed in all of the Fe–Fe pairs at 6.37 Å and in none at 6.77 Å. The real crystal's pattern can be another.", "It isn't an altermagnet, since a translation takes one spin's atoms to the other's, which makes the two spins' bands the same at every k-point. None of the orders that were searched is one.", "The remaining notes are on the crystal's structure and ground state.", "Against the structure on which the magnetic orders were first compared, the lowest one's relaxation strains the crystal by up to 2.7%."]}}